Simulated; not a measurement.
{"formula": "OsBr2F2", "space_group": "Cmmm", "property": "band gap", "method": {"name": "HSE06, without phonons or spin–orbit coupling", "program": "dft", "known_error": "In our one test on a magnet of a 4d or 5d metal HSE06's gap was about 2 eV wider than the measured one, and in 44 magnetic insulators of 3d metals it missed by 0.7 eV on average."}, "notes": ["Whether the gap is direct is judged in the zone of the magnetic cell, which is twice as large as the crystal's primitive cell and folds its bands.", "Spin–orbit coupling, which is left out, may change this gap.", "The remaining notes are on the crystal's structure and ground state.", "The magnetic orders were compared without spin–orbit coupling, which is strong on Os, and can change which is lowest.", "r²SCAN+rVV10 can choose the wrong magnetic order, or give one to a crystal that really has none."], "caution": "The crystal's structure or ground state is in some doubt; see the notes after the results.", "structure": {"cell": {"a": 7.464, "b": 7.078, "c": 3.713}, "sites": [["Os", "2a", 0, 0, 0], ["Br", "4j", 0, 0.2361, 0.5], ["F", "4g", 0.2537, 0, 0]], "relaxed_in": "r²SCAN+rVV10", "starting_structure": "a calculated one, made by putting other elements into a structure from the Materials Project or the Crystallography Open Database and relaxing it with the learned potential PET-OMat"}, "values": {"band_gap_eV": 2.46, "gap_type": "direct", "least_direct_gap_eV": 2.46, "band_gap_with_spin_orbit_eV": null}, "ground_state": {"method": "r²SCAN+rVV10", "program": "dft", "energy_above_hull_meV_per_atom": 0, "band_gap_eV": 1.3, "band_gap_with_spin_orbit_eV": 1.24, "magnetic_order": "antiferromagnetic"}, "notes_on_the_results": {"notes": ["HSE06 with spin–orbit coupling isn't set up here for magnets. The change that the coupling makes in r²SCAN+rVV10 would leave a gap of 2.40 eV, but what it does to this partly filled shell there needn't hold in HSE06.", "The remaining notes are on the crystal's structure and ground state.", "By the formula's charges, its Os has four 5d electrons, and in an octahedron spin–orbit coupling usually leaves such an ion with no moment (J = 0). So the real crystal may well have no moments on Os, and no order of them. In our tests K₂OsBr₆ and Ba₂YIrO₆ kept their moments even with the coupling, though both are really non-magnetic (Warzanowski et al., doi:10.1103/PhysRevB.108.125120, 2023; and Hammerath et al., arXiv:1707.06027, 2017)."]}, "run_times": {"this_property": ["HSE06 single point (10 atoms, 32 k-points, spin-polarised): 11 s on 16 vCPUs (AMD EPYC)."]}}